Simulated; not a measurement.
{"step": "SiHOC(CH3)(CHC(CH3)(O))* → SiOC(CH3)(CHC(CH3)(O))* + H*", "face": "Rh(100)", "about": "Part of a network of reactions for the thermal atomic layer deposition of Rh on itself. The slab was cut from the crystal at rev-vdW-DF2's lattice (a = 3.811 Å), and is 7.6 Å thick, with its lowest 60% of atoms held. In rev-vdW-DF2 its surface energy is 14% above that of the lowest face that was tried, (111). In rev-vdW-DF2's tests of this slab with Cl, CO and an adatom, a finer k-mesh than the energies' moved an energy of adsorption by up to 0.01 eV (0.6%), a wider cell (where the site was the same) by 0.007 eV (0.4%), and more held layers by 0.02 eV (1.1%), where the percentages are of those energies' mean size.", "method": "Plane-wave PAW DFT in our DFT code. rev-vdW-DF2 made the structures and vibrations, from starts that learned potentials proposed, and r²SCAN+rVV10, optB88-vdW and RPBE are single points on those structures. optB88-vdW is close kin to rev-vdW-DF2, so their agreement shows little, and RPBE has no dispersion, so it binds large fragments too weakly. A star marks what is adsorbed. Each fragment is alone in its cell on a clean face, where a film that grows is crowded and rough. Energies are electronic, with no zero-point energy unless they say so. The slab is Rh80, with its lowest 48 atoms held, in a cell of 1.16 nm² by 25 Å, with a dipole correction. Its k-mesh is 2×2 shifted for structures and 3×3 for energies, which are extrapolated from a Gaussian smearing of 0.2 eV. Each energy had a search for lower electronic states. rev-vdW-DF2's also tested for a magnet, and the other methods have spin only where it found one. Wavenumbers are with the slab held still, so by the reduced mass the stretch of a bond to one of its atoms is too low, by up to about half where that atom is much the lighter. Reactants and products are each at their lowest found, and apart, from runs that aren't among those timed here. Atoms count as bonded within 1.22 times the sum of their covalent radii plus 0.1 Å, and hollows of different stacking aren't told apart.", "search": "The learned potential PET-MAD began 36 scans and 80 guesses with the bonds half made, and refined the lowest, which it also tried at 24 other places. Another learned potential climbed from 32 copies of the lowest tops. DFT tried 1 of the lowest paths, and a lower one may exist. Moves between sites and conformers are taken to be faster than the step. One calculator jumped between all these structures, which is the likely cause of any warning on its trajectory's energy.", "known_errors": ["Against 15 barriers of small molecules on Ru, Rh, Ir and NiAl, derived from measurements (three are those of functionals that match molecular beams, one of them RPBE), the mean absolute error was 0.41 eV (46% of the mean size) in rev-vdW-DF2, 0.50 (55%) in r²SCAN+rVV10, 0.35 (39%) in optB88-vdW and 0.16 (18%) in RPBE. On average rev-vdW-DF2 put the 7 from the gas 0.56 eV (77%) too low, the 5 splittings on the surface 0.29 eV (31%) too low and the 3 recombinations 0.28 eV (22%) too high. In rev-vdW-DF2, 29 differences between them of over 0.2 eV (0.87 on average) were 58% off, and 86% had the right sign. So rev-vdW-DF2 missed our pass mark (0.2 eV and 25%, with differences under 50% off and 85% right in sign). RPBE met it. Trends between faces are barely tested. No measured case had a halogen, a precursor or a large ligand, or was on Mo or a silicide.", "A random 162 steps were searched again on PET-MAD alone, about three times as hard and from another seed. In rev-vdW-DF2 its top was over 0.1 eV lower (about 14% of a typical barrier) in 24, and that much higher in 11. Only 10 of the lower ones were converged saddles that lead to the products, and those were at most 0.5 eV lower.", "As a test of the program alone, VASP made r²SCAN+rVV10 single points on the same structures for 1099 steps of smaller fragments without spin. Its barriers differed from our DFT code's by a mean 0.004 eV (0.6% of their mean size), and by at most 0.03."], "outcome": "On the lowest proposed path DFT couldn't converge this step's saddle, so the barrier is only an estimate, which may be too high or too low. The top is no stationary point: DFT relaxed it with its reacting coordinates held where PET-MAD's path was highest, and with springs on any other bond within the adsorbate that was about to part. ", "reaction_energy_eV": {"rev-vdW-DF2": -0.41, "r²SCAN+rVV10": -0.42, "optB88-vdW": -0.41, "RPBE": -0.64, "range": "0.23 eV, 49% of their mean size (0.01 eV without RPBE)", "signs": "agree"}, "in_rev-vdW-DF2": {"apart": {"SiHOC(CH3)(CHC(CH3)(O))*": "C to 1 Rh (×3); O to 2 Rh; Si to 4 Rh", "SiOC(CH3)(CHC(CH3)(O))*": "C to 1 Rh; O to 2 Rh; Si to 4 Rh", "H*": "H to 2 Rh"}, "at_the_top": {"bonds_to_the_slab_Å": {"C5–Rh(s)": [2.14], "O6–Rh(s)": [2.04], "C7–Rh(s)": [2.27], "Si15–Rh(s)": [2.33, 2.33, 2.59, 2.6]}, "own_bonds_Å": {"C1–C5": 1.52, "C5–O6": 1.35, "C5–C7": 1.5, "C7–C9": 1.42, "C9–C10": 1.5, "C9–O14": 1.35, "O14–Si15": 1.76, "Si15–H16": 1.54}, "bader_charge_e": 0.18, "bader_charges_e": {"C1": 0.02, "C5": 0.55, "O6": -0.98, "C7": -0.1, "C9": 0.58, "C10": 0.03, "O14": -1.31, "Si15": 1.74}, "work_function_eV": {"clean": 5.37, "with_it": 4.73}, "d_band_centre_of_the_bonded_atoms_when_clean_eV": -1.69, "largest_move_of_a_slab_atom_Å": 0.13, "structure_Å": "C1 0.00 0.00 2.90; H2 -0.40 -0.98 2.60; H3 1.09 -0.01 2.84; H4 -0.29 0.17 3.95; C5 -0.62 1.09 2.05; O6 -1.96 1.02 1.97; C7 -0.11 2.50 2.17; H8 -0.92 3.20 2.43; C9 1.17 2.96 2.57; C10 1.33 4.34 3.15; H11 2.24 4.82 2.76; H12 1.45 4.23 4.25; H13 0.46 4.98 2.94; O14 2.26 2.18 2.73; Si15 3.55 2.08 1.53; H16 4.69 1.34 2.25; Rh(s) -0.11 0.73 0.00; Rh(s) -2.79 0.75 0.13; Rh(s) -0.09 3.43 0.10; Rh(s) 2.57 3.47 -0.06; Rh(s) 2.55 0.70 -0.06; Rh(s) 5.23 3.43 0.07; Rh(s) 5.24 0.71 0.13"}}, "run_times": ["a search for a fragment's poses with the learned potential PET-MAD (96 atoms): 1,242 s on 16 vCPUs (Intel Xeon).", "a search for a step's saddles with the learned potential PET-MAD (96 atoms): 2,027 s on 16 vCPUs (AMD EPYC).", "rev-vdW-DF2 search for a saddle and its ends in our DFT code, with the learned potential PET-MAD choosing the steps (96 atoms): 6,944 s on 16 vCPUs (Intel Xeon).", "rev-vdW-DF2 relaxation of a slab in our DFT code (80 atoms): 67 s on 16 vCPUs (Intel Xeon).", "rev-vdW-DF2 single point on a slab in our DFT code, with a search for lower electronic states, 3 runs (80 to 96 atoms): 36 to 509 s each on 16 vCPUs (AMD EPYC).", "r²SCAN+rVV10 single point on a slab in our DFT code, with a search for lower electronic states, 2 runs (80 to 96 atoms): 157 to 214 s each on 16 vCPUs (AMD EPYC).", "optB88-vdW single point on a slab in our DFT code, with a search for lower electronic states, 2 runs (80 to 96 atoms): 91 to 129 s each on 16 vCPUs (AMD EPYC, Intel Xeon).", "RPBE single point on a slab in our DFT code, with a search for lower electronic states, 2 runs (80 to 96 atoms): 72 to 153 s each on 16 vCPUs (AMD EPYC, Intel Xeon).", "searches for saddles and their ends with a learned potential, and not DFT (96 atoms): 44 s on one shared H100.", "rev-vdW-DF2 force constants of an adsorbate by finite differences in our DFT code, 3 runs (96 atoms): 993 to 2,843 s each on 16 vCPUs (AMD EPYC, Intel Xeon)."]}